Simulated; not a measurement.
{"material": "amorphous Si₆₈Ca₃₂ oxynitride with 60% N", "nominal_atomic_percent": {"Ca": 13.96, "N": 33.83, "O": 22.55, "Si": 29.66}, "how_its_cells_were_made": "The learned potential PET-MAD-S 1.6 cooled 6 melts of about 100 atoms (starting temperature 3800 to 4200 K) at 83 to 93 K/ps, with its pressure corrected to DFT's, to 45% of their starting temperature, and then to 300 K in a few ps. VASP, in r²SCAN+rVV10 without spin, then relaxed each glass's atoms and volume at 0 K. Springs kept the hot anions from pairing. So fast a quench leaves more disorder than a real glass has, and the composition may really crystallise or unmix.", "cells": 6, "density": {"method": "The volume that VASP's r²SCAN+rVV10 gave after the learned potential's quench.", "known_error": "It was 4% from the measured density (root mean square) in 45 oxide glasses and dense films.", "g_per_cm3": 2.94}, "thermal_conductivity": {"method": "Calculated by the harmonic theory of Allen and Feldman, in r²SCAN+rVV10 without spin, by our plane-wave PAW DFT code. That relaxed each cell's atoms again at its volume, to 0.003 eV/Å, and found its force constants by perturbation theory, at 500 eV and Γ. They were interpolated to 4×4×4 wavevectors, with the long-ranged forces of the Born charges. A mode's diffusivity sums its couplings to the others by the heat flux, and we gave that sum's delta function a Gaussian's standard deviation of 1.5 meV, which is four spacings of the lower half of the modes. The modes have Bose–Einstein statistics, and the structure is frozen at every temperature. Anharmonicity, the long free paths of sound waves, any electrons' heat and a film's interfaces are left out.", "known_error": "It usually reads low, and it failed its check on films. For about 55 bulk oxide glasses at room temperature, it gave a median 0.8 of the measured value, and 0.65 to 1.1 for eight in ten. About a quarter of those were measured as diffusivities, which we multiplied by our own heat capacities. For 19 oxide and nitride films the median was 0.8 too, but that range was 0.5 to 1.6, and it predicted the changes between one laboratory's films no better than assuming none. In–Zn and In–Ga–Zn oxides read 0.45 to 0.75, and no oxide of Hf or Zr could be checked. Other temperatures are nearly unchecked, and the cold values can be much lower still, as Si₃N₄'s was at 100 K.", "numerical_tests": "In tests on three to fourteen oxide cells each, other k-points, a higher cutoff or HSE06 moved the value at 300 K by under 2%. Twice the atoms moved Al₂O₃'s by 2%, and SiO₂'s by −1 ± 8%. VASP's force constants, with our own sum, agreed within 3% in two cells.", "at_300_k_w_per_m_k": 0.993, "its_standard_error_over_the_cells": 0.01, "by_cell_at_300_k_w_per_m_k": {"1": 0.966, "2": 1.04, "3": 1.0, "4": 0.985, "5": 0.974, "6": 0.991}, "thermal_diffusivity_at_300_k_mm2_per_s": 0.481, "by_temperature_w_per_m_k": {"100 K": 0.446, "150 K": 0.655, "200 K": 0.805, "250 K": 0.913, "300 K": 0.993, "400 K": 1.1, "500 K": 1.16, "600 K": 1.21}}, "minimum_thermal_conductivity": {"method": "Cahill and Pohl's formula, for comparison, with the speeds of sound from Voigt's averages of VASP's r²SCAN+rVV10 elastic constants. For those a learned potential proposed how the ions follow a strain.", "known_error": "For about 75 oxides and nitrides, the value at 300 K was a median 1.0 times the measured one, and 0.7 to 1.6 for eight in ten. Such cells' Young's moduli average about a fifth under the measured ones, so the speeds are probably a tenth low.", "longitudinal_and_transverse_speeds_km_per_s": [7.6, 4.23], "at_300_k_w_per_m_k": 1.3, "at_high_temperature_w_per_m_k": 1.7}, "thermodynamics": {"method": "Our harmonic sums over the same r²SCAN+rVV10 modes of our DFT code, at constant volume.", "known_error": "They weren't checked against measurements. They leave out anharmonicity, expansion, the glass transition and the configurational entropy.", "heat_capacity_j_per_g_k": {"100 K": 0.235, "150 K": 0.384, "200 K": 0.511, "250 K": 0.616, "300 K": 0.702, "400 K": 0.828, "500 K": 0.909, "600 K": 0.962}, "vibrational_entropy_at_300_k_j_per_k_and_mole_of_atoms": 14.1, "zero_point_energy_mev_per_atom": 95.5}, "vibrations": {"method": "Our sums over the same harmonic r²SCAN+rVV10 modes and Allen–Feldman diffusivities of our DFT code, with the cells pooled. A participation ratio is 1 where all atoms share a mode's energy equally.", "known_error": "They weren't checked against measurements. In four cells of various glasses, VASP's wavenumbers agreed within about 5 cm⁻¹ (root mean square). So small a cell describes the lowest band poorly, and overstates a localised mode's participation ratio.", "columns": ["per cent of the modes", "their mean diffusivity in mm²/s", "per cent of the conductivity at 300 K", "their mean participation ratio at Γ", "per cent of the infrared intensity at Γ, by the Born charges of every cell"], "by_wavenumber_per_cm": {"0 to 100": [3.8, 0.98, 12.1, 0.18, 0.7], "100 to 200": [13.1, 0.649, 26.9, 0.29, 2.6], "200 to 300": [13.8, 0.546, 22.2, 0.41, 3.8], "300 to 400": [13.4, 0.464, 16.5, 0.47, 5.0], "400 to 500": [11.8, 0.387, 10.5, 0.44, 8.8], "500 to 600": [8.2, 0.289, 4.6, 0.37, 6.2], "600 to 700": [6.6, 0.232, 2.4, 0.27, 6.6], "700 to 800": [6.9, 0.193, 1.7, 0.25, 12.8], "800 to 900": [6.8, 0.171, 1.1, 0.18, 17.6], "900 to 1000": [7.2, 0.199, 1.0, 0.17, 20.3], "1000 to 1100": [5.5, 0.253, 0.8, 0.14, 10.6], "1100 to 1200": [2.5, 0.151, 0.2, 0.06, 4.6], "1200 to 1300": [0.3, 0.093, 0.0, 0.02, 0.5]}}, "dielectric_response": {"method": "Perturbation theory in r²SCAN+rVV10 by our DFT code, on a shifted 2×2×2 mesh, with the ions' part from the harmonic modes at Γ. One soft mode can dominate that part in a cell, so these are medians over every cell.", "known_error": "These weren't themselves checked against measurements. In 356 oxide cells both constants were a median 2% above those of a method in VASP, whose static constant erred by about 25% against measured oxides. That one was 1.6 to 1.8 times too high for five of nine films with much La or Zr, and only 0.4 to 0.6 of the four highest measured constants, those of Nb₂O₅, SrTa₂O₆, LaLuO₃ and a bismuth borate.", "electronic_dielectric_constant": 3.51, "static_dielectric_constant": 10.4, "mean_born_charges_e": {"Ca": 2.41, "N": -2.35, "O": -2.01, "Si": 3.08}}, "run_times": ["r²SCAN+rVV10 relaxation, perturbation theory with a field and Allen–Feldman sums in our DFT code, 6 runs (98 to 101 atoms): 371 to 460 s each on 16 vCPUs (AMD EPYC)."]}